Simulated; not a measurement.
{"formula": "Li4NiTaO6", "space_group": "C2", "property": "magnetic ground state among collinear orders", "method": {"name": "r²SCAN+U (U = 2.4 eV on Ni)", "program": "dft", "known_error": "On oxides and halides with a U in our tests, it told rightly whether a magnet has a net moment or is an antiferromagnet in 158 of 184, missed measured ordered moments by 0.3 μB on average, and gave an order to 10 of 11 that really have none. Its competing phases and elements may have used any of our builds. Put on one zero, their energies agreed within 0.13 meV per atom in nine of ten, but about one magnetic run in fifty ended in another state."}, "notes": ["The moments are spins alone, and a site's is that within a sphere whose radius is about 0.4 of its atom's shortest bond.", "A label such as O1 counts that element's sites, in the structure's order.", "The values with spin–orbit coupling rest on a further run, with no atom moved and the spins started along c. All the others leave it out.", "In our tests on oxides, the gap in r²SCAN with a U missed measured ones by 0.5 eV on average, and was about as often too wide as too narrow."], "caution": "Some of these results are doubtful; see the notes after them.", "structure": {"cell": {"a": 5.017, "b": 8.864, "c": 5.058, "beta": 107.99}, "sites": [["Li", "2a", 0, 0, 0], ["Li", "2a", 0, 0.317, 0], ["Li", "2a", 0, 0.6822, 0], ["Li", "2b", 0, 0.1672, 0.5], ["Ni", "2b", 0, 0.8337, 0.5], ["Ta", "2b", 0, 0.5053, 0.5], ["O", "4c", 0.2311, 0.6615, 0.7384], ["O", "4c", 0.2405, 0.8404, 0.2793], ["O", "4c", 0.2432, 0.487, 0.2623]], "relaxed_in": "r²SCAN+U (U = 2.4 eV on Ni)", "starting_structure": "a calculated one from the Open Quantum Materials Database"}, "values": {"magnetic_order": "antiferromagnetic", "kind_of_order_is_decided_in_this_method": false, "net_moment_μB_per_formula_unit": 0.0, "site_moments_μB": {"Ni": [0.99, -0.99], "O1": [0.04, -0.04], "O2": [0.07, -0.07]}, "with_spin_orbit": {"sizes_of_spin_moments_μB": {"Ni": 0.98}}, "without_it_on_the_same_k_points": {"sizes_of_spin_moments_μB": {"Ni": 0.98}}, "list_of_orders": [{"order": "the ground state's order (spins opposed in none of the Ni–Ni pairs at 5.02 Å, all at 5.06 Å and all at 5.09 Å)", "energy_meV_per_magnetic_atom": -0.3}, {"order": "spins opposed in all of the Ni–Ni pairs at 5.02 Å, none at 5.06 Å and half at 5.09 Å", "energy_meV_per_magnetic_atom": -0.3}, {"order": "spins opposed in all of the Ni–Ni pairs at 5.02 Å, all at 5.06 Å and half at 5.09 Å", "energy_meV_per_magnetic_atom": 0.0}, {"order": "parallel spins", "energy_meV_per_magnetic_atom": 0}]}, "ground_state": {"method": "r²SCAN+U", "program": "dft", "energy_above_hull_meV_per_atom": 31}, "notes_on_the_results": {"notes": ["By their coarse meshes of k-points, the list's energies can be several meV off.", "The lowest orders that were compared lie within 1 meV per magnetic atom of each other, so in this method the crystal would order only below about 10 K, if at all, unless other pairs of spins couple more strongly.", "The magnetic order is undecided, since the lowest states are too close to rank with confidence. One of them has a net moment of 1.0 μB per formula unit, and the values are for another. Spins are parallel out to 5.02 Å, and opposed in all of the Ni–Ni pairs at 5.06 Å and in all at 5.09 Å.", "This is the lowest state found from seven collinear starts. The list's distances and energies, per Ni, are from rougher runs with fewer k-points, on the structure relaxed from parallel spins. With the full k-points, and relaxed only where that promised a gain, this state lies 0.3 meV per Ni below parallel spins. Relaxing this order promised next to no gain, so its structure is the one to which the parallel start relaxed. The gap depends on the order: in r²SCAN+U and on the same k-points, another state, with a net moment of 1.0 μB per formula unit, has a gap that is 0.17 eV narrower. In the rougher runs, an opposed order at −0.3 meV per Ni has a gap in r²SCAN+U that is 0.38 eV wider than parallel spins'. The list leaves out further states, from +0.4 up.", "The electrons with a U may settle in several states, and this is the lowest that a search found in this cell. A run that starts from free atoms' orbitals, with high parallel spins, ends instead in another insulating state with moments of 2.0 μB. That lies 59 meV per atom above the lowest state that a search of the orbitals finds, with both on a starting guess that a learned potential had relaxed and DFT hadn't."]}}